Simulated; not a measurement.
{"formula": "Ca2Ir2Zn", "space_group": "Immm", "property": "relaxed structure and formation energy", "method": {"name": "r²SCAN", "program": "dft", "known_error": "On alloys and other crystals with few anions or none in our tests, it missed measured formation enthalpies by 0.05 eV per atom and volumes by 1.5% on average. Its competing phases and elements may have used any of our builds. Put on one zero, their energies agreed within 0.13 meV per atom in nine of ten, but about one magnetic run in fifty ended in another state."}, "notes": ["A learned potential took the relaxation's first steps, and DFT finished it. No distortion of lower symmetry was looked for, except any that an order of spins or orbitals brings, so the crystal may be unstable against one.", "The values with spin–orbit coupling rest on a further run, with no atom moved and the spins started along c. All the others leave it out.", "The hull is built from a list of measured and predicted phases of these elements, in the same method. Most of those were relaxed by a learned potential and then loosely by DFT, which in a few left the potential's cell as it was.", "In our tests the cohesive energies of 22 transition metals missed by 0.4 eV per atom on average, and a compound carries its elements' errors in proportion.", "The states at the Fermi level are averaged over about 0.1 eV.", "The formation energy is relative to fcc Ca, fcc Ir and hcp Zn.", "Our list of phases has no other structure of this formula, so none was compared.", "The magnetic orders were compared without spin–orbit coupling, which is strong on Ir, and can change which is lowest."], "caution": "Some of these results are doubtful; see the notes after them.", "structure": {"cell": {"a": 4.29, "b": 5.337, "c": 8.919}, "sites": [["Ca", "4i", 0, 0, 0.3028], ["Ir", "4g", 0, 0.265, 0], ["Zn", "2b", 0, 0.5, 0.5]], "relaxed_in": "r²SCAN", "before_relaxation": {"source": "a calculated one from the Open Quantum Materials Database", "space_group": "Immm", "cell": {"a": 4.334, "b": 5.365, "c": 8.934}, "sites": [["Ca", "4i", 0, 0, 0.3027], ["Ir", "4g", 0, 0.2651, 0], ["Zn", "2b", 0, 0.5, 0.5]]}}, "values": {"formation_energy_eV_per_atom": -0.493, "energy_above_hull_meV_per_atom": 25, "cohesive_energy_eV_per_atom": 4.47, "band_gap_eV": 0.0, "states_at_fermi_level_per_eV_per_atom": 0.44, "unenhanced_sommerfeld_coefficient_mJ_per_K2_per_mol_of_atoms": 1.03, "density_g_per_cm3": 8.62, "volume_Å3_per_atom": 20.42, "magnetic_order": "antiferromagnetic", "kind_of_order_is_decided_in_this_method": false, "net_moment_μB_per_formula_unit": 0.0, "formation_energy_with_spin_orbit_eV_per_atom": -0.488, "band_gap_with_spin_orbit_eV": 0.0, "states_at_fermi_level_with_spin_orbit_per_eV_per_atom": 0.49, "dimensions_of_bonding": 3, "is_polar": false, "nearest_neighbours_Å": {"Ir–Ir": 2.51, "Ir–Zn": 2.57, "Ca–Ir": 3.04}, "neighbours": {"Ca": "6 Ir (4 at 3.04 and 2 at 3.05 Å), 4 Zn (2 at 3.20 and 2 at 3.45 Å) and 5 Ca (1 at 3.52 and 4 at 3.55 Å)", "Ir": "2 Ir at 2.51 and 2.83 Å, 2 Zn at 2.57 Å and 6 Ca (4 at 3.04 and 2 at 3.05 Å)", "Zn": "4 Ir at 2.57 Å and 8 Ca (4 at 3.20 and 4 at 3.45 Å) [distorted icosahedron]"}, "lowest_mixture_of_other_formulas": [{"formula": "Ca2Ir3Zn", "space_group": "Pmna", "share_of_atoms": 0.525, "formation_energy_eV_per_atom": -0.571, "structure_is_from": "our own calculations"}, {"formula": "Ca4Ir3Zn3", "space_group": "Cm", "share_of_atoms": 0.375, "formation_energy_eV_per_atom": -0.494, "structure_is_from": "our own calculations"}, {"formula": "Ca3Ir", "space_group": "Pnma", "share_of_atoms": 0.1, "formation_energy_eV_per_atom": -0.327, "structure_is_from": "Alexandria"}], "energy_above_that_mixture_meV_per_atom": 25}, "notes_on_the_results": {"notes": ["The magnetic order is undecided, since the lowest states are too close to rank with confidence. DFT often gives a metal weak moments that the real one lacks, so this one's may not be real.", "Spin–orbit coupling takes its largest spin moment from 0.30 to 0.16 μB."]}, "run_times": {"relaxation_and_ground_state": ["The learned potential PET-MAD, first guess at the structure, which DFT may not use (5 atoms): 10 s on 4 vCPUs (AMD EPYC).", "r²SCAN single point, 20 runs: from 6 s (5 atoms, 300 k-points, spin-polarised, light settings) to 60 s (10 atoms, 480 k-points, spin-polarised) on 4 vCPUs, summing to 8.1 min.", "r²SCAN single point, 2 runs (spin-polarised): 5 s (10 atoms, 192 k-points, light settings) and 7 s (5 atoms, 960 k-points) on 16 vCPUs (AMD EPYC).", "r²SCAN relaxation, 3 runs: from 9 s (5 atoms, 432 k-points, 8 steps) to 27 s (10 atoms, 480 k-points, spin-polarised, 4 steps) on 16 vCPUs (AMD EPYC), summing to 51 s.", "r²SCAN relaxation (5 atoms, 432 k-points, spin-polarised, 5 steps): 48 s on 4 vCPUs (Intel Xeon Platinum 8259CL).", "r²SCAN single point with band energies (10 atoms, 480 k-points, bands at 297 k-points, spin-polarised): 3.0 min on 4 vCPUs (Intel Xeon 6975P-C).", "r²SCAN single point with density of states (10 atoms, 96 k-points, 768-point k-mesh for the density of states, spin-polarised): 50 s on 4 vCPUs (AMD EPYC 9R45).", "r²SCAN+SOC single point with density of states (10 atoms, 96 k-points, 768-point k-mesh for the density of states): 53 s on 16 vCPUs (AMD EPYC).", "Together these used 82 vCPU-minutes."]}}